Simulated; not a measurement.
{"formula": "Fe2SiO4", "space_group": "Pnma", "property": "the elastic constants, and the bulk, shear and Young's moduli", "method": {"name": "small strains, starting from the crystal as relaxed in r²SCAN+U (U = 2.5 eV on Fe)", "program": "our DFT code", "run_in": "r²SCAN+U", "as_run": ["Our DFT code strained the relaxed crystal, in r²SCAN+U."], "in_general": "The cell is strained slightly along each independent direction, its atoms are relaxed, and the elastic constants are read from the stresses, in the ground state's own method and magnetic order. The moduli are Hill's means for a dense polycrystal at 0 K. They say how a perfect crystal gives at first, and nothing of when it yields or breaks. Our DFT code, VASP or ABINIT gives the forces and stresses, and our own scripts fit the constants to them. Outside our DFT code they also relax the atoms, and they correct VASP's stress for its cutoff."}, "notes": ["Our DFT code strained the relaxed crystal, in r²SCAN+U."], "values": {"bulk_modulus_in_GPa": 138, "shear_modulus_in_GPa": 46, "Young's_modulus_in_GPa": 124}, "structure": {"cell": {"a": 10.502, "b": 6.102, "c": 4.832}, "sites": [["Fe", "4a", 0, 0, 0], ["Fe", "4c", 0.22, 0.25, 0.4846], ["Si", "4c", 0.4024, 0.25, 0.9306], ["O", "4c", 0.0461, 0.25, 0.709], ["O", "4c", 0.4087, 0.25, 0.2672], ["O", "8d", 0.1664, 0.5365, 0.291]], "relaxed_in": "r²SCAN+U (U = 2.5 eV on Fe)", "starting_structure": "a measured one from the Crystallography Open Database"}, "notes_on_the_results": {"notes": ["Elastic constants in GPa (atoms relaxed under strains of about 1%, x along a and y in the plane of a and b): C₁₁ = 169, C₁₂ = 96.4, C₁₃ = 96.3, C₂₂ = 248, C₂₃ = 98.7, C₃₃ = 267, C₄₄ = 33.9, C₅₅ = 58.8, C₆₆ = 24.7.", "A polycrystal, by Hill's mean: bulk modulus 138 GPa, shear modulus 45.7 GPa, Young's modulus 124 GPa, Poisson's ratio 0.35."]}, "run_times": {"this_calculation": ["Our DFT code, r²SCAN+U relaxation in a fixed cell for the elastic constants, 7 runs (28 atoms, 72 k-points, spin-polarised): from 1.9 min (5 steps) to 23 min (10 steps) on 16 vCPUs, summing to 56 min."]}}